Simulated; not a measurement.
{"formula": "YGaSi", "space_group": "Imma", "property": "orbital make-up of the electronic states", "method": {"name": "r²SCAN, with Löwdin's projections of the states", "program": "our DFT code", "known_error": "In our tests on 61 crystals, our DFT code and VASP agreed within 0.05 eV on a centre and 1 point on a share nine times in ten, but another choice of orbitals often changes a share by 10 to 60% of itself, and typically moves a centre by 0.1 eV, or by 0.3 for an early metal's d and 0.7 for a metal's p."}, "notes": ["Our DFT code projects the states on free atoms' orbitals, made orthogonal by Löwdin's method, and our own script averages over energy, so counts and shares are approximate.", "A shell's centre is the mean energy of the middle 80% of its filled states, over all its element's atoms, and its marks are the means around their 10% and 90% points. Its count includes its share of the bonds, so a formally empty shell has one too.", "Energies are from the Fermi level, and states are counted down to −17 eV. A shell may have gaps between its marks, so its centre is a mean and needn't be a level. Weight in a distant band can pull a mark far out, and the centre too.", "Densities of states are of both spins, and are converged to about 5%, except beside narrow peaks and in dips. Those at the Fermi level are averaged over about 0.1 eV, so beside a steep edge they take in its tail.", "The rest of the states lies in shells that aren't named, such as most elements' outer s, or in no orbital, as between the atoms. Most metals' empty p shells aren't projected on, so their neighbours' counts and shares take in part of that weight.", "The d shell of Y is wide enough to take in part of the neighbours' states, so its weight in the filled states and at the Fermi level can be too high."], "values": {"filled_shells": {"Y 4d": {"electrons_per_atom": 2.2, "centre_eV": -2.58, "lower_mark_eV": -8.0, "upper_mark_eV": -0.6}, "Ga 4s": {"electrons_per_atom": 0.9, "centre_eV": -7.96, "lower_mark_eV": -10.5, "upper_mark_eV": -4.1}, "Ga 4p": {"electrons_per_atom": 2.4, "centre_eV": -3.51, "lower_mark_eV": -8.4, "upper_mark_eV": -1.1}, "Si 3p": {"electrons_per_atom": 2.9, "centre_eV": -4.17, "lower_mark_eV": -8.4, "upper_mark_eV": -1.5}}, "states_at_the_fermi_level_per_eV_per_atom": 0.17, "mean_states_per_eV_per_atom_in_ranges_from_the_fermi_level": {"−1.5 to 0 eV": 0.36, "−0.3 to 0 eV": 0.19, "0 to 0.3 eV": 0.19, "0 to 1.5 eV": 0.37}, "shares_at_the_fermi_level_percent": {"Y 4d": 53, "Si 3p": 19, "Ga 4p": 15, "Ga 4s": 2, "the rest": 11}, "states_at_the_fermi_level_per_eV_per_atom_of_its_element": {"Y 4d": 0.27, "Ga 4s": 0.008, "Ga 4p": 0.076, "Si 3p": 0.098}}, "structure": {"cell": {"a": 4.116, "b": 4.138, "c": 13.954}, "sites": [["Y", "4e", 0, 0.25, 0.1315], ["Ga", "4e", 0, 0.25, 0.5416], ["Si", "4e", 0, 0.25, 0.7096]], "relaxed_in": "r²SCAN", "starting_structure": "a calculated one from the Alexandria database"}, "ground_state": {"method": "r²SCAN", "program": "our DFT code", "energy_above_hull_meV_per_atom": 0, "magnetic_order": "none"}, "notes_on_the_results": {"notes": ["Within 1.5 eV of the Fermi level the density of states, per eV and atom and averaged over about 0.1 eV, is highest (0.56) at the upper end of that range. Within 1.5 eV of the Fermi level it is lowest (0.16) at +0.05 eV.", "The remaining notes are on the crystal's structure and ground state.", "The crystal's relaxation began in space group C2/m with 6 atoms in the primitive cell, and ended within 0.03 Å of the higher symmetry of space group Imma."]}, "run_times": {"this_property": ["Our DFT code, r²SCAN single point with density of states (6 atoms, 9×9×9 k-mesh, 17×17×17 k-mesh for the density of states): 36 s on 16 vCPUs (AMD EPYC)."]}}